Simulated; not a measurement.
{"subject": "A step of wet etching: the Si–H bond of Si(OSiH₃)₃–H, attacked in water by H₂O₂ with NH₃, as an oxidant, with 3 further water molecules", "context": "The cluster is a free molecule that stands for one site of silicon's native oxide, with no lattice to hold it. The etchant is met in the SC-1 clean. Clusters and etchants are crossed systematically, so this needn't be a workable etch, and one step's rate isn't a film's etch rate.", "cluster_smiles": "[SiH3]O[Si:1](O[SiH3])(O[SiH3])[H:2]", "etchant_smiles": "[OH:3][OH:4].N", "numbered_atoms": "1 is the centre, 2 leaves it, and 3 or an atom like it attacks, and parts from 4. Protons on N, O, S and halogens are free to move, so the names are of the starting forms.", "total_charge": 0, "method": {"search": "A learned potential (OrbMol-v2), with a correction for the solvent that we fitted to DFT, searched at random for the complexes, intermediates and saddles, with protons passing directly or by way of the other molecules. It kept only paths on which the named etchant breaks the named bond, though a water may bind the centre too, and which leave the cluster's other bonds whole. So an attack by another of the molecules, on another bond or on a capping group may be faster. Most of that search ran on a quicker network that we taught to copy the potential, which then refined the lowest. All structures are closed shells, so no path by way of radicals, or of the solid's own electrons and holes, was searched.", "structures_and_vibrations": "B3LYP-D4 in PySCF, in a C-PCM continuum of water with SMD's radii (but at least 2 Å for metals), then converged the lowest candidates, followed each saddle downhill to both its ends by relaxations in short steps, and gave the vibrations, by differences of its forces. Its basis is def2-SVP on H to F, and def2-TZVP on heavier atoms without the main groups' f functions, with diffuse functions on N, chalcogens and halogens. Every structure, vibration and energy here is from DFT or beyond. ", "energies": "Final energies are single points by PySCF, in the def2-TZVPD basis with density fitting, in SMD's continuum of water at 25 °C, with SMD18's radii for Br and I and at least 2 Å for each metal. Elements past Kr have def2's scalar-relativistic core potentials, and there is no other relativity, no spin–orbit coupling and no counterpoise correction. The second continuum is C-PCM, with 1.2 times the van der Waals radii (1.32 Å for H, and at least 2.4 Å for metals) and no surface tensions. The values in a vacuum are on the same structures. There most ions with two or more negative charges don't bind their last electrons, which only the basis holds in. CCSD(T) is a composite estimate of its basis limit in a vacuum, with ωB97M-V's solvation energy added: Hartree–Fock in quadruple zeta, MP2's correlation extrapolated from triple and quadruple zeta (both by PySCF), and Psi4's DLPNO-CCSD(T) less its local MP2 in triple zeta, with its normal cut-offs, but for a tight one on pairs and looser ones on triples. The bases are jun-cc-pV(n+d)Z for H, B to F and Al to Cl, cc-pwCVnZ for the d block, and aug-cc-pwCVnZ less its highest diffuse shell for the heavier p block, with core potentials from Cu on. The d block's outer cores and the heavier p block's d shells are correlated, and other cores are frozen. On 14 small reactions of ours, the local approximation was 0.014 eV (0.6% of their mean size) from canonical CCSD(T) on average, and at most 0.04 eV (3%), and bound every complex a little too weakly.", "charges_and_bond_orders": "Charges, Wiberg's bond orders (both in intrinsic atomic orbitals) and frontier levels are ωB97M-V's in SMD. Atoms are numbered by their lines in that point's own structure, and angles are in degrees.", "free_energies": "A free energy adds to each method's energy the zero-point and thermal terms of a rigid rotor and harmonic oscillator, with Grimme's free-rotor entropy for soft modes, at 1 mol/L. Each state is the lowest arrangement that was found for it, with no symmetry number or entropy of conformers, so values are for one bond. Changes of conformer and of hydrogen bonds, the moves of protons away from an intermediate's centre or within the reactants' and products' complexes, and a metal's uptake of water are all taken to be fast.", "barriers_and_rates": "The barrier is the largest rise in free energy along the path, from the separate reactants, their complex, or any intermediate that is reached before that rise's top. B3LYP-D4, with estimated thermal terms, judges which minima off the path are so reached. But where such a minimum seemed deep enough to raise the barrier, and its way in lay within about 30 kJ/mol of that top, ωB97M-V at 25 °C settles it for all methods. Every method's barrier is along the path that is lowest by ωB97M-V, which needn't be its own lowest. Rates are Eyring's, with no tunnelling or recrossing. The continuum is that of pure water at 25 °C at every temperature, which is a rough stand-in for a hot or concentrated bath, and its own entropy is counted in the energy. Bringing molecules together costs a gas's entropy here, so a barrier from the separate reactants probably grows too fast with temperature, by roughly 15 kJ/mol in 100 K, and these rates give no reliable activation energy."}, "known_errors": "These calculations missed their check against measurements, in every method. On 31 measured rates of molecules in water, ωB97M-V's barriers are 13 kJ/mol (17%) off on average, which is over a hundredfold in rate. It orders 49 of 53 clearly different pairs of molecules' rates rightly, but its differences are about as far off as the measured ones are large. Against 19 etch rates of Si, Ge and their compounds, each taken as one site's barrier, it's 27 kJ/mol (30%) off, and orders only 16 of 21 clear pairs rightly, so it doesn't predict selectivities. Its 22 activation energies are 30 kJ/mol (51%) too low on average. No molecule tested an oxidation, fluoride's attack on Si, or any bond of Si or Ge but Si–O, and nothing tested HfO₂, ZrO₂, a low-k film or any III–V compound but AlN. For Si–Si and Si–H bonds, ωB97M-V's barriers are 4 kJ/mol (5%) off on average against five etch rates of silicon, in baths with no oxidant. In our oxidations by peroxides, ωB97M-V is on average 14 kJ/mol (about 12% of the barrier) above CCSD(T) at 100 highest saddles whose O–O is over 1.7 Å, by up to 49, but on average level with it at 292 shorter ones. So a barrier with a long O–O is probably too high, and its choice between two mechanisms with unlike O–O lengths is unreliable. The products' complex is the lowest oxidised form that was found, which may lie further steps beyond the last saddle. In our own tests, three new searches in place of the one, with an earlier and less thorough way of following them up, moved 102 barriers by 4 kJ/mol (6%) on average, 13 of them by over 10, and by at most 26. Converging and vibrating the structures again in a triple-zeta basis on every atom moved 21 smaller cases' barriers by 1.2 kJ/mol (1.4%) on average, and by at most 4. The forces leave out the grid's response. Adding it, on a finer grid, moved 34 structures' free energies by 0.3 kJ/mol on average (0.4% of a typical barrier), and by at most 3.", "separate_reactants": {"about": "The zero of every level is the cluster alone at 1 mol/L, and the etchant together with its waters at 1 mol/L, each in the continuum. That leaves out the coming together of NH₃ and H₂O₂ from a dilute bath, whose free energy is +3 kJ/mol by ωB97M-V at 1 mol/L, from three waters round each.", "cluster": {"centre": "Si3", "centre's_charge": 1.69, "centre's_neighbours": [{"atoms": "Si3–H11", "group": "H, which leaves", "length_ang": 1.463, "bond_order": 0.85, "charge": -0.19}, {"atoms": "Si3–O2", "group": "O(Si)", "length_ang": 1.627, "bond_order": 0.73, "charge": -1.02, "hydrogen_bonds_accepted": 0, "angle_from_the_leaving_atom": 109}, {"atoms": "Si3–O4", "group": "O(Si)", "length_ang": 1.628, "bond_order": 0.73, "charge": -1.02, "hydrogen_bonds_accepted": 0, "angle_from_the_leaving_atom": 109}, {"atoms": "Si3–O6", "group": "O(Si)", "length_ang": 1.628, "bond_order": 0.73, "charge": -1.02, "hydrogen_bonds_accepted": 0, "angle_from_the_leaving_atom": 109}], "highest_filled_eV": -10.949, "lowest_empty_eV": 0.882}, "etchant_with_its_waters": {"molecules": "H₂O₂ + NH₃ + 3 H₂O", "highest_filled_eV": -10.094}}, "mechanism": "oxidation in several steps", "lowest_path_found": [{"point": "the reactants' complex", "molecules": "Si₄H₁₀O₃ + H₂O₂ + NH₃ + 3 H₂O", "free_energy_at_25_C_kJ_per_mol": {"ωB97M-V": 35.8, "PBE0-D3(BJ)": 37.8, "r²SCAN-D4": 35.3, "LC-ωPBE-D3(BJ)": 38.5, "ωB97M-V in C-PCM": 43.3}, "energy_without_thermal_terms_by_ωB97M-V_kJ_per_mol": -29.0, "centre": "Si3", "centre's_charge": 1.69, "centre's_neighbours": [{"atoms": "Si3–H8", "group": "H, which leaves", "length_ang": 1.466, "bond_order": 0.84, "charge": -0.2}, {"atoms": "Si3–O2", "group": "O(Si)", "length_ang": 1.622, "bond_order": 0.74, "charge": -1.01, "hydrogen_bonds_accepted": 0, "angle_from_the_leaving_atom": 109}, {"atoms": "Si3–O4", "group": "O(Si)", "length_ang": 1.622, "bond_order": 0.74, "charge": -1.01, "hydrogen_bonds_accepted": 0, "angle_from_the_leaving_atom": 110}, {"atoms": "Si3–O6", "group": "O(Si)", "length_ang": 1.637, "bond_order": 0.71, "charge": -1.01, "hydrogen_bonds_accepted": 1, "angle_from_the_leaving_atom": 110}]}, {"point": "saddle 1", "what": "Between the two ends of its descents, Si3–O9 forms.", "unstable_mode_per_cm": "66i", "that_mode_mostly_changes": ["Si3–O9"], "free_energy_at_25_C_kJ_per_mol": {"ωB97M-V": 66.5, "PBE0-D3(BJ)": 64.8, "r²SCAN-D4": 59.7, "LC-ωPBE-D3(BJ)": 64.4, "ωB97M-V in C-PCM": 73.0}, "energy_without_thermal_terms_by_ωB97M-V_kJ_per_mol": -1.6, "centre": "Si3", "centre's_charge": 1.64, "centre's_neighbours": [{"atoms": "Si3–H8", "group": "H, which leaves", "length_ang": 1.458, "bond_order": 0.85, "charge": -0.19}, {"atoms": "Si3–O2", "group": "O(Si)", "length_ang": 1.653, "bond_order": 0.69, "charge": -1.02, "hydrogen_bonds_accepted": 0, "angle_from_the_leaving_atom": 104}, {"atoms": "Si3–O4", "group": "O(Si)", "length_ang": 1.634, "bond_order": 0.72, "charge": -1.01, "hydrogen_bonds_accepted": 0, "angle_from_the_leaving_atom": 116}, {"atoms": "Si3–O6", "group": "O(Si)", "length_ang": 1.643, "bond_order": 0.7, "charge": -1.0, "hydrogen_bonds_accepted": 1, "angle_from_the_leaving_atom": 113}, {"atoms": "Si3–O9", "group": "O(O)", "length_ang": 2.591, "bond_order": 0.12, "charge": -0.54, "hydrogen_bonds_accepted": 2, "angle_from_the_leaving_atom": 73}]}, {"point": "intermediate 1", "what": "an adduct", "molecules": "Si₄H₁₁O₅⁻ + NH₄⁺ + 3 H₂O", "free_energy_at_25_C_kJ_per_mol": {"ωB97M-V": 33.3, "PBE0-D3(BJ)": 37.4, "r²SCAN-D4": 27.3, "LC-ωPBE-D3(BJ)": 35.9, "ωB97M-V in C-PCM": 37.7}, "energy_without_thermal_terms_by_ωB97M-V_kJ_per_mol": -48.4, "centre": "Si3", "centre's_charge": 1.6, "centre's_neighbours": [{"atoms": "Si3–H8", "group": "H, which leaves", "length_ang": 1.486, "bond_order": 0.8, "charge": -0.23}, {"atoms": "Si3–O2", "group": "O(Si)", "length_ang": 1.666, "bond_order": 0.67, "charge": -1.0, "hydrogen_bonds_accepted": 0, "angle_from_the_leaving_atom": 124}, {"atoms": "Si3–O4", "group": "O(Si)", "length_ang": 1.693, "bond_order": 0.64, "charge": -1.0, "hydrogen_bonds_accepted": 1, "angle_from_the_leaving_atom": 122}, {"atoms": "Si3–O6", "group": "O(Si)", "length_ang": 1.773, "bond_order": 0.52, "charge": -1.01, "hydrogen_bonds_accepted": 1, "angle_from_the_leaving_atom": 91}, {"atoms": "Si3–O10", "group": "O(O)", "length_ang": 1.818, "bond_order": 0.51, "charge": -0.53, "hydrogen_bonds_accepted": 1, "angle_from_the_leaving_atom": 82}]}, {"point": "saddle 2", "what": "Between the two ends of its descents, H8–O10 forms, Si3–H8 breaks and O9–O10 breaks.", "unstable_mode_per_cm": "619i", "that_mode_mostly_changes": ["H8–O10", "O9–O10"], "free_energy_at_25_C_kJ_per_mol": {"ωB97M-V": 91.0, "PBE0-D3(BJ)": 75.3, "r²SCAN-D4": 39.6, "LC-ωPBE-D3(BJ)": 109.7, "ωB97M-V in C-PCM": 92.7}, "energy_without_thermal_terms_by_ωB97M-V_kJ_per_mol": 23.5, "centre": "Si3", "centre's_charge": 1.7, "centre's_neighbours": [{"atoms": "Si3–H8", "group": "H, which leaves", "length_ang": 1.594, "bond_order": 0.52, "charge": -0.17}, {"atoms": "Si3–O2", "group": "O(Si)", "length_ang": 1.67, "bond_order": 0.64, "charge": -1.01, "hydrogen_bonds_accepted": 1, "angle_from_the_leaving_atom": 99}, {"atoms": "Si3–O4", "group": "O(Si)", "length_ang": 1.681, "bond_order": 0.64, "charge": -1.02, "hydrogen_bonds_accepted": 0, "angle_from_the_leaving_atom": 155}, {"atoms": "Si3–O6", "group": "O(Si)", "length_ang": 1.684, "bond_order": 0.63, "charge": -1.02, "hydrogen_bonds_accepted": 0, "angle_from_the_leaving_atom": 91}, {"atoms": "Si3–O10", "group": "O(O)", "length_ang": 1.706, "bond_order": 0.67, "charge": -0.57, "hydrogen_bonds_accepted": 0, "angle_from_the_leaving_atom": 62}], "other_changing_bonds": [{"atoms": "H8–O10", "length_ang": 1.696, "bond_order": 0.22}, {"atoms": "O9–O10", "length_ang": 1.699, "bond_order": 0.69}], "other_imaginary_modes_counted_as_real_per_cm": ["6i"]}, {"point": "the products' complex", "molecules": "Si₄H₉O₄⁻ + NH₄⁺ + 4 H₂O", "free_energy_at_25_C_kJ_per_mol": {"ωB97M-V": -434.2, "PBE0-D3(BJ)": -434.8, "r²SCAN-D4": -438.8, "LC-ωPBE-D3(BJ)": -437.5, "ωB97M-V in C-PCM": -428.7}, "energy_without_thermal_terms_by_ωB97M-V_kJ_per_mol": -504.6, "centre": "Si3", "centre's_charge": 1.88, "centre's_neighbours": [{"atoms": "Si3–H8", "group": "H(O), which leaves", "length_ang": 4.648, "bond_order": 0, "charge": 0.38}, {"atoms": "Si3–O2", "group": "O(Si)", "length_ang": 1.644, "bond_order": 0.69, "charge": -1.02, "hydrogen_bonds_accepted": 0}, {"atoms": "Si3–O4", "group": "O(Si)", "length_ang": 1.641, "bond_order": 0.7, "charge": -1.02, "hydrogen_bonds_accepted": 0}, {"atoms": "Si3–O6", "group": "O(Si)", "length_ang": 1.644, "bond_order": 0.69, "charge": -1.02, "hydrogen_bonds_accepted": 0}, {"atoms": "Si3–O9", "group": "O", "length_ang": 1.588, "bond_order": 0.91, "charge": -1.04, "hydrogen_bonds_accepted": 3}], "imaginary_modes_counted_as_real_per_cm": ["13i"]}], "barrier": {"at_25_C_kJ_per_mol": {"ωB97M-V": 91.0, "PBE0-D3(BJ)": 75.3, "r²SCAN-D4": 59.7, "LC-ωPBE-D3(BJ)": 109.7, "ωB97M-V in C-PCM": 92.7}, "range_over_the_methods_kJ_per_mol": 50.0, "that_range_as_percent_of_ωB97M-V's_barrier": 55, "by_ωB97M-V_it_runs": "from the separate reactants to saddle 2", "its_parts_by_ωB97M-V_kJ_per_mol": {"energy_in_a_vacuum": 28.8, "the_continuum": -5.3, "zero_point_energy": 5.8, "thermal_enthalpy": -2.0, "minus_T_times_entropy": 63.7}, "the_same_rise_by_the_structures'_B3LYP-D4_kJ_per_mol": 79.0}, "rates": [{"celsius": 25, "barrier_by_ωB97M-V_kJ_per_mol": 91.0, "log10_of_the_rate_per_second_with_1_mol_per_L_of_etchant_with_its_parts_together": {"ωB97M-V": -3.1, "PBE0-D3(BJ)": -0.4, "r²SCAN-D4": 2.3, "LC-ωPBE-D3(BJ)": -6.4, "ωB97M-V in C-PCM": -3.4}}, {"celsius": 80, "barrier_by_ωB97M-V_kJ_per_mol": 102.5, "log10_of_the_rate_per_second_with_1_mol_per_L_of_etchant_with_its_parts_together": {"ωB97M-V": -2.3, "PBE0-D3(BJ)": 0.0, "r²SCAN-D4": 2.3, "LC-ωPBE-D3(BJ)": -5.1, "ωB97M-V in C-PCM": -2.5}}], "net_reaction": {"about": "That bond's reaction with the neutral reagent, between separate molecules in the continuum with no explicit water, each at 1 mol/L but for water, which is pure. The path's own products may differ from these, as by taking up water. Against eight measured equilibria, ωB97M-V's net reactions are 28 kJ/mol (109%) too favourable for the four in which HF replaces a borate's OH, and 6 (47%) off on average for the rest.", "smiles": "OO + [SiH3]O[SiH](O[SiH3])O[SiH3] >> O + O[Si](O[SiH3])(O[SiH3])O[SiH3]", "free_energy_at_25_C_kJ_per_mol": {"ωB97M-V": -442.8, "PBE0-D3(BJ)": -436.6, "r²SCAN-D4": -441.3, "LC-ωPBE-D3(BJ)": -443.6, "CCSD(T)": -454.7, "ωB97M-V in C-PCM": -440.8}, "energy_without_thermal_terms_by_ωB97M-V_kJ_per_mol": -461.3}, "starts_in_the_search": 8134, "series": ["Si–H, with SiH₃ or OSiH₃ on the centre, in which what changes is the number of OSiH₃ groups on the centre", "Si(OSiH₃)₃–H with each etchant"], "structures_ang": {"the separate cluster": ["Si 1.276 -0.475 -2.249", "O 0.045 0.480 -1.705", "Si -1.075 0.769 -0.561", "O -0.399 1.595 0.669", "Si 0.950 1.862 1.581", "O -1.669 -0.642 -0.009", "Si -1.509 -1.902 1.044", "H 1.302 -1.741 -1.478", "H 2.558 0.246 -2.074", "H 1.051 -0.760 -3.684", "H -2.163 1.560 -1.137", "H 2.108 1.162 0.973", "H 0.714 1.347 2.949", "H 1.207 3.319 1.628", "H -1.102 -3.111 0.291", "H -2.815 -2.134 1.702", "H -0.480 -1.574 2.061"], "the reactants' complex": ["Si 1.631 -0.511 -2.956", "O 1.234 0.974 -2.360", "Si 0.375 1.940 -1.379", "O -1.152 1.414 -1.235", "Si -2.391 0.546 -1.900", "O 1.028 1.933 0.122", "Si 2.498 1.901 0.894", "H 0.399 3.303 -1.921", "O 0.230 -1.555 0.275", "O -0.335 -1.605 1.604", "N 2.832 -1.854 0.812", "O -3.487 0.642 1.498", "O -3.049 -2.080 1.318", "O -0.834 0.960 2.130", "H 2.008 -0.347 -4.378", "H 2.775 -1.058 -2.193", "H 0.466 -1.420 -2.844", "H -3.640 1.323 -1.750", "H -2.109 0.323 -3.339", "H -2.507 -0.756 -1.212", "H 2.317 1.171 2.167", "H 2.935 3.291 1.160", "H 3.492 1.213 0.040", "H 1.232 -1.660 0.468", "H -0.466 -0.636 1.829", "H 3.425 -1.412 0.105", "H 3.089 -2.843 0.835", "H 3.102 -1.459 1.716", "H -3.442 -0.345 1.456", "H -4.075 0.837 2.243", "H -3.349 -2.601 2.078", "H -2.068 -2.022 1.418", "H -0.371 1.427 1.411", "H -1.792 0.967 1.886"], "saddle 1": ["Si 2.543 -0.287 -3.334", "O 1.195 0.351 -2.654", "Si -0.013 0.315 -1.527", "O 0.750 0.352 -0.083", "Si 2.200 0.314 0.691", "O -0.799 -1.103 -1.795", "Si -0.562 -2.672 -2.246", "H -0.819 1.488 -1.843", "O -1.971 0.390 0.168", "O -3.134 -0.129 -0.535", "N -1.078 -1.449 1.751", "O 0.045 0.237 3.768", "O -0.290 2.783 2.818", "O -2.009 2.904 0.719", "H 2.948 -1.527 -2.625", "H 3.646 0.701 -3.261", "H 2.269 -0.608 -4.756", "H 3.307 0.293 -0.297", "H 2.326 1.514 1.547", "H 2.267 -0.908 1.526", "H 0.073 -3.421 -1.135", "H 0.314 -2.731 -3.442", "H -1.887 -3.253 -2.558", "H -1.492 -0.696 1.050", "H -2.705 -0.668 -1.228", "H -0.394 -2.044 1.276", "H -0.610 -0.937 2.528", "H -1.819 -2.042 2.134", "H -0.064 1.162 3.429", "H 0.990 0.147 3.960", "H -0.644 3.378 3.495", "H -0.921 2.858 2.052", "H -1.612 3.362 -0.037", "H -2.052 1.924 0.446"], "intermediate 1": ["Si -1.283 3.173 -1.868", "O -1.150 1.593 -1.469", "Si -0.639 0.516 -0.305", "O 1.040 0.294 -0.274", "Si 2.057 -0.379 -1.392", "O -0.880 -0.857 -1.400", "Si -1.599 -0.897 -2.876", "H -1.536 -0.097 0.708", "O 0.473 2.835 0.669", "O -0.487 1.788 0.985", "N 0.198 -2.526 2.475", "O -0.482 -3.222 -0.148", "O 1.880 -0.282 2.381", "O 0.001 1.351 3.594", "H -2.194 3.249 -3.040", "H 0.030 3.741 -2.262", "H -1.868 3.987 -0.775", "H 3.425 0.064 -1.030", "H 1.739 0.092 -2.760", "H 2.010 -1.860 -1.353", "H -1.638 -2.321 -3.300", "H -2.996 -0.391 -2.835", "H -0.849 -0.133 -3.904", "H 1.286 2.320 0.500", "H 0.864 -1.712 2.467", "H -0.659 -2.255 2.968", "H -0.042 -2.802 1.488", "H 0.623 -3.320 2.963", "H -0.622 -2.371 -0.640", "H 0.269 -3.644 -0.592", "H 1.340 0.323 2.941", "H 1.664 -0.002 1.467", "H -0.254 1.546 2.653", "H 0.280 2.201 3.964"], "saddle 2": ["Si 1.688 1.273 -1.372", "O 1.085 -0.017 -0.540", "Si 0.683 -0.321 1.052", "O -0.155 1.067 1.495", "Si 0.217 2.353 2.444", "O 2.029 0.027 2.004", "Si 3.463 -0.704 2.336", "H 1.012 -1.880 1.092", "O -2.221 -0.869 0.939", "O -0.620 -1.420 1.077", "N -0.575 -1.665 -2.302", "O -2.327 1.403 -0.523", "O -2.642 -2.888 -0.792", "O -1.836 0.716 -3.110", "H 3.042 1.620 -0.875", "H 1.763 0.880 -2.798", "H 0.803 2.454 -1.227", "H 0.423 1.954 3.858", "H -0.933 3.289 2.375", "H 1.429 3.060 1.961", "H 4.228 -0.959 1.089", "H 4.240 0.207 3.209", "H 3.254 -1.996 3.038", "H -2.463 -0.853 1.880", "H -1.311 -2.204 -1.790", "H 0.139 -1.326 -1.638", "H -1.019 -0.823 -2.739", "H -0.138 -2.252 -3.019", "H -2.326 0.577 0.027", "H -1.560 1.885 -0.174", "H -2.618 -2.183 -0.094", "H -3.510 -2.800 -1.214", "H -1.235 1.376 -3.488", "H -2.009 1.022 -2.181"], "the products' complex": ["Si 1.814 -0.009 3.480", "O 2.260 0.479 1.973", "Si 1.635 0.503 0.453", "O 1.874 2.026 -0.111", "Si 1.061 3.278 -0.803", "O 2.593 -0.478 -0.455", "Si 2.496 -1.849 -1.359", "H -1.419 -2.856 -0.545", "O 0.110 0.064 0.411", "O -3.331 1.707 -1.019", "N -1.324 -0.172 -1.884", "O -0.674 -2.402 0.971", "O -1.768 1.740 1.226", "O -1.810 -2.978 -1.449", "H 2.874 0.413 4.424", "H 1.670 -1.485 3.525", "H 0.525 0.615 3.869", "H -0.081 2.777 -1.607", "H 2.004 4.009 -1.682", "H 0.556 4.198 0.244", "H 1.364 -1.762 -2.315", "H 2.301 -3.032 -0.485", "H 3.767 -1.992 -2.106", "H -1.049 1.088 0.972", "H -4.202 1.338 -0.810", "H -1.624 -1.167 -1.914", "H -2.143 0.455 -1.759", "H -0.824 0.070 -2.743", "H -0.344 -1.470 0.798", "H 0.124 -2.922 1.150", "H -2.167 1.384 2.033", "H -0.693 -0.052 -1.041", "H -2.851 1.744 -0.151", "H -2.723 -3.262 -1.292"]}, "run_times": ["search by a learned potential (OrbMol-v2) plus a model of solvation (34 atoms): 654 s on 32 vCPUs (Intel Xeon).", "convergence of saddles, with the descents to their ends, by B3LYP-D4 in C-PCM water, in PySCF, 2 runs (34 atoms): 980 to 1,564 s each on 16 vCPUs (AMD EPYC).", "relaxation of the lowest candidates by B3LYP-D4 in C-PCM water, in PySCF, 3 runs (34 atoms): 596 to 903 s each on 16 vCPUs (AMD EPYC, Intel Xeon).", "vibrations by B3LYP-D4 in C-PCM water, in PySCF, 5 runs (34 atoms): 872 to 1,405 s each on 32 vCPUs (AMD EPYC).", "search by a learned potential (OrbMol-v2) plus a model of solvation, 3 runs (17 to 18 atoms): 213 to 508 s each on 16 vCPUs (AMD EPYC).", "relaxation of the lowest candidates by B3LYP-D4 in C-PCM water, in PySCF, 2 runs (17 to 18 atoms): 175 to 395 s each on 8 vCPUs (AMD EPYC).", "vibrations by B3LYP-D4 in C-PCM water, in PySCF, 3 runs (17 to 18 atoms): 131 to 315 s each on 16 vCPUs (AMD EPYC, Intel Xeon).", "relaxation of the lowest candidates by B3LYP-D4 in C-PCM water, in PySCF, 3 runs (3 to 17 atoms): 17 to 174 s each on 4 vCPUs (AMD EPYC).", "search by a learned potential (OrbMol-v2) plus a model of solvation, 2 runs (3 to 4 atoms): 10 to 60 s each on 4 vCPUs (AMD EPYC).", "vibrations by B3LYP-D4 in C-PCM water, in PySCF, 2 runs (3 to 4 atoms): 7 to 13 s each on 4 vCPUs (AMD EPYC).", "def2-TZVPD single points in PySCF, in four functionals in SMD water, and in ωB97M-V also in C-PCM and a vacuum, 5 runs (34 atoms): 966 to 1,158 s each on 8 vCPUs (AMD EPYC).", "def2-TZVPD single points in PySCF, in four functionals in SMD water, and in ωB97M-V also in C-PCM and a vacuum, 5 runs (3 to 18 atoms): 18 to 286 s each on 4 vCPUs (AMD EPYC)."]}